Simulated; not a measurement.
{"formula": "YRuO4", "space_group": "P2_1/c", "property": "surface energy and band edges", "of": {"face": "(0 0 1)", "termination": "RuO, with O at 0.17 Å beneath it as cut"}, "method": {"name": "r²SCAN on a slab, with HSE06 for the band edges that are marked so", "program": "dft", "known_error": "Magnets with a gap are untested, and on ten faces of other crystals ionisation energies were on average 0.8 eV too low in r²SCAN and 0.4 eV off in HSE06, and up to 1.7 and 1.1 too low."}, "notes": ["The slab was started in the crystal's magnetic order, and no other was tried at the face.", "The band edges are the crystal's own, and leave out the face's states in the gap.", "The moments are sizes, for each element's outermost atoms, however deep those lie. Each is within a sphere whose radius is about 0.4 of its atom's shortest bond, so a change in that bond at the face changes the value by that alone.", "The cut breaks 10.1 Ru–O (1.96 to 2.00 Å) and 10.1 Y–O (2.26 to 2.34 Å) bonds per nm², for the two new faces together.", "The slab's atoms weren't shaken in DFT, so any distortion that orders the orbitals at the face may have been missed. In our tests with a U on six faces whose ions have a choice of orbitals, shaking lowered two surface energies, by 12 and 23%.", "The slab is bare and stoichiometric. A learned potential (PET-OMat) chose its cut and starting positions, from which r²SCAN relaxed it, with its middle held. A reconstruction may have been missed.", "The remaining notes are on the crystal's structure and ground state.", "r²SCAN can choose the wrong magnetic order, or give one to a crystal that really has none."], "caution": "The crystal's structure or ground state is in some doubt; see the notes after the results.", "values": {"surface_energy_J_per_m2": 1.4, "ionisation_energy_eV": 5.95, "electron_affinity_eV": 5.15, "ionisation_energy_hse06_eV": 7.03, "electron_affinity_hse06_eV": 5.13, "gap_at_face_eV": 0.28, "filled_surface_states_above_valence_top_eV": 0.52, "tensile_surface_stress_averaged_over_directions_N_per_m": 0.9, "outer_atoms_move_out_from_slab_middle_A": {"O": 0.29, "Ru": -0.2}, "moment_within_spheres_of_topmost_atoms_μB": {"Ru": 0.37}, "their_moment_within_spheres_in_the_crystal_μB": {"Ru": 1.37}}, "structure": {"cell": {"a": 7.444, "b": 5.297, "c": 7.377, "beta": 99.27}, "sites": [["Y", "4e", 0.1546, 0.218, 0.3945], ["Ru", "4e", 0.3365, 0.7286, 0.1975], ["O", "4e", 0.1113, 0.5184, 0.1746], ["O", "4e", 0.1833, 0.0046, 0.1221], ["O", "4e", 0.3309, 0.6351, 0.9436], ["O", "4e", 0.4373, 0.0997, 0.8017]], "relaxed_in": "r²SCAN", "starting_structure": "a calculated one from the Alexandria database", "slab": {"atoms": 144, "thickness_A": 21.8, "surface_cell": {"a": 5.3, "b": 14.89, "gamma": 90.0}}}, "ground_state": {"method": "r²SCAN", "program": "dft", "energy_above_hull_meV_per_atom": 0, "magnetic_order": "antiferromagnetic"}, "notes_on_the_results": {"notes": ["Another cut of this face gives 1.24 J/m².", "The remaining notes are on the crystal's structure and ground state.", "Without a U, the gap in r²SCAN of a compound with moments on an open d shell can be several times too narrow.", "The ground state leaves out spin–orbit coupling, which is strong on Ru, and can change or remove the moments, and with them the order and any gap."]}, "run_times": {"this_property": ["The learned potential PET-OMat, first guess at the structure, which DFT may not use (48 atoms): 14 s on 4 vCPUs (AMD EPYC).", "The learned potential PET-OMat, screening and relaxations of candidate slabs, 4 runs: from 2.8 min (at most 96 atoms, 1 face) to 22 min (at most 200 atoms, 10 faces) on 16 vCPUs (AMD EPYC), summing to 36 min.", "r²SCAN relaxation in a fixed cell, 14 runs (spin-polarised, cell with vacuum): from 1.8 min (48 atoms, 15 k-points, 12 steps) to 8.5 min (96 atoms, 35 k-points, 8 steps) on 16 vCPUs (AMD EPYC), summing to 69 min.", "r²SCAN single point, 21 runs (spin-polarised): from 25 s (48 atoms, 60 k-points) to 13 min (96 atoms, 88 k-points, cell with vacuum) on 16 vCPUs (AMD EPYC), summing to 65 min.", "HSE06 single point with band energies (48 atoms, 12 k-points, bands at 1 k-point, spin-polarised): 53 s on 32 vCPUs (AMD EPYC).", "r²SCAN single point with band energies, 6 runs (spin-polarised): from 11 s (48 atoms, 12 k-points, bands at 1 k-point) to 9.8 min (144 atoms, 12 k-points, bands at 18 k-points, cell with vacuum) on 16 vCPUs (AMD EPYC), summing to 33 min.", "HSE06 single point, 6 runs (spin-polarised, cell with vacuum): from 6.5 min (48 atoms, 12 k-points) to 30 min (96 atoms, 8 k-points) on 16 vCPUs (AMD EPYC), summing to 97 min.", "Together these used 81 vCPU-hours.", "These runs were for 6 cuts of its faces together."]}}